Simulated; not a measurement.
{"formula": "YZrFe4Si4", "space_group": "P4/mmm", "property": "relaxed structure and formation energy", "method": {"name": "r²SCAN", "program": "dft", "known_error": "On magnetic metals in our tests, it missed measured formation enthalpies by 0.08 eV per atom and volumes by 2% on average. Its competing phases and elements may have used any of our builds. Put on one zero, their energies agreed within 0.13 meV per atom in nine of ten, but about one magnetic run in fifty ended in another state."}, "notes": ["A learned potential took the relaxation's first steps, and DFT finished it. No distortion of lower symmetry was looked for, except any that an order of spins or orbitals brings, so the crystal may be unstable against one.", "The hull is built from a list of measured and predicted phases of these elements, in the same method. Most of those were relaxed by a learned potential and then loosely by DFT, which in a few left the potential's cell as it was.", "In our tests the cohesive energies of 22 transition metals missed by 0.4 eV per atom on average, and a compound carries its elements' errors in proportion.", "The states at the Fermi level are averaged over about 0.1 eV.", "A label such as Si1 counts that element's sites, in the structure's order.", "Our list of phases has no other structure of this formula, so none was compared.", "r²SCAN puts the magnetic metals Cr, Fe and Co too low in energy beside many of their compounds, so one that has been made can seem unstable, most of all where that element is among its competing phases. In our tests, the formation energies of CoSb, Co₂P, Zr₂Co, HfCo₂, FeGe, FeSi and Cr₃Si lay about 0.1 to 0.2 eV per atom above measured ones, but those of Pt's alloys with Cr or Fe (CrPt₃, FePt, FePt₃ and Fe₃Pt) lay about as far below.", "r²SCAN can give a metal moments that are too large, or that the real one lacks, and can choose the wrong order."], "structure": {"cell": {"a": 3.769, "c": 10.509}, "sites": [["Y", "1a", 0, 0, 0], ["Zr", "1d", 0.5, 0.5, 0.5], ["Fe", "4i", 0, 0.5, 0.2537], ["Si", "2g", 0, 0, 0.3901], ["Si", "2h", 0.5, 0.5, 0.1146]], "relaxed_in": "r²SCAN", "before_relaxation": {"source": "a calculated one, made by putting other elements into a structure from the Materials Project or the Crystallography Open Database and relaxing it with the learned potential PET-OMat", "space_group": "P4/mmm", "cell": {"a": 3.895, "c": 9.446}, "sites": [["Y", "1a", 0, 0, 0], ["Zr", "1d", 0.5, 0.5, 0.5], ["Fe", "4i", 0, 0.5, 0.2565], ["Si", "2g", 0, 0, 0.373], ["Si", "2h", 0.5, 0.5, 0.1345]]}}, "values": {"formation_energy_eV_per_atom": -0.556, "energy_above_hull_meV_per_atom": 15, "cohesive_energy_eV_per_atom": 5.27, "band_gap_eV": 0.0, "states_at_fermi_level_per_eV_per_atom": 0.34, "unenhanced_sommerfeld_coefficient_mJ_per_K2_per_mol_of_atoms": 0.81, "density_g_per_cm3": 5.74, "volume_Å3_per_atom": 14.93, "magnetic_order": "ferromagnetic", "kind_of_order_is_decided_in_this_method": true, "net_moment_μB_per_formula_unit": 10.08, "dimensions_of_bonding": 3, "is_polar": false, "nearest_neighbours_Å": {"Si–Si": 2.31, "Fe–Si": 2.37, "Zr–Si": 2.9, "Y–Si": 2.92}, "neighbours": {"Y": "8 Si at 2.92 Å and 8 Fe at 3.26 Å", "Zr": "8 Si at 2.90 Å, 8 Fe at 3.20 Å and 4 Zr at 3.77 Å", "Fe": "4 Si (2 at 2.37 and 2 at 2.39 Å), 4 Fe at 2.67 Å, 2 Zr at 3.20 Å and 2 Y at 3.26 Å", "Si1": "1 Si at 2.31 Å, 4 Fe at 2.37 Å and 4 Zr at 2.90 Å", "Si2": "4 Fe at 2.39 Å, 1 Si at 2.41 Å and 4 Y at 2.92 Å"}, "shortest_distances_of_other_pairs_Å": {"Y–Y": 3.77}, "lowest_mixture_of_other_formulas": [{"formula": "YFe2Si2", "space_group": "I4/mmm", "share_of_atoms": 0.5, "formation_energy_eV_per_atom": -0.578, "structure_is_from": "the Materials Project"}, {"formula": "ZrFe2Si2", "space_group": "I4/mmm", "share_of_atoms": 0.5, "formation_energy_eV_per_atom": -0.563, "structure_is_from": "the Materials Project"}], "energy_above_that_mixture_meV_per_atom": 15}, "notes_on_the_results": {"notes": ["The formation energy is relative to hcp Y (ferromagnetic in r²SCAN, unlike the real metal; the moments lower that metal by about 40 meV per Y atom), ω-Zr (lower in r²SCAN than its usual form), ferromagnetic bcc Fe and diamond Si."]}, "run_times": {"relaxation_and_ground_state": ["r²SCAN single point, 24 runs (10 atoms): from 9 s (300 k-points, light settings) to 56 s (300 k-points, spin-polarised, light settings) on 4 vCPUs (AMD EPYC), summing to 9.5 min.", "r²SCAN single point, 17 runs (spin-polarised): from 9 s (20 atoms, 162 k-points, light settings) to 46 s (20 atoms, 400 k-points) on 16 vCPUs (AMD EPYC), summing to 5.0 min.", "r²SCAN relaxation, 10 runs (spin-polarised): from 14 s (10 atoms, 256 k-points, 4 steps) to 52 s (20 atoms, 147 k-points, 6 steps) on 16 vCPUs, summing to 4.8 min.", "r²SCAN single point with band energies (10 atoms, 588 k-points, bands at 156 k-points, spin-polarised): 15 s on 16 vCPUs (AMD EPYC).", "Together these used 3.3 vCPU-hours."]}}